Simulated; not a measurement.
{"defect": "a dangling bond on Ge, backed by three Ge", "passivant": "N in place of the Ge", "place": "1.5 Å into the Ge from interface 2, Ge(001) under GeO₂", "stack": "GeO₂ on Ge(001)", "series": ["one dangling bond's passivants (at H101, a dangling bond on Ge, backed by three Ge) in a stack of GeO₂ on Ge(001), by the passivant", "N in place of the Ge on the dangling bonds in a stack of GeO₂ on Ge(001)"], "model": "The clean cell has 193 atoms and is 11.4 × 11.4 Å in the plane. It repeats 18 Å of Ge and 11 Å of amorphous GeO₂, with no vacuum. In the plane the Ge has r²SCAN's lattice constant (a = 5.677 Å). The film is one small, fully bonded network of about 3.6 g/cm³, which stands in for the glass. The channel's atoms with one, two and three bonds to O number 4, 4 and 0 at interface 1, and 1, 4 and 3 at interface 2. The cell is one of 48 networks that were annealed by switching bonds under a model of springs, with six H atoms on chosen sorts of site. The learned potential PET-MAD relaxed the lowest, and r²SCAN chose among eight for a low energy, a clean gap, a small field in the channel and a usual density. The cell was aged until 47 anneals and pushes with PET-MAD proposed nothing that r²SCAN put 0.01 eV lower. r²SCAN then relaxed its atoms and its period. A real interface has many local structures, and this is only one.", "method": "Plane-wave PAW DFT in our DFT code, with waves that fade out about a cutoff of 510 eV and end at 561, the one k-point (¼, ¼, ¼) and 0.01 eV of Gaussian smearing. The meta-GGA r²SCAN and the screened hybrid HSE06 each relaxed all the atoms, at a fixed lattice. The learned potential PET-MAD, which knows no charge, relaxed 10 starts of the bare defect and 15 with the passivant, and proposed their forms. Rough neutral single points, and then the relaxed states' orbitals, suggested which charges could be stable with the Fermi level between about -1.6 and 2.0 eV on HSE06's scale below. No charge past ±4 was tried, nor past ±2 in a cell that differs from the clean one only by an O atom or an added H. r²SCAN relaxed the likeliest forms, and any that were built by rule, with the charge +1, 0 or −1 when bare and +1, 0, −1 or −2 with the passivant. HSE06 relaxed the lowest of them, and further starts. Each charge's lowest state was then solved again with a free spin and a search for lower electronic states. A charge counts only if it stays at the defect, and its periodic images are removed by this study's own solution of Komsa and Pasquarello's model for layered dielectrics. The single points are only of the charges that HSE06 holds. So small a cell can't show a shallow level. A layer's band edges are calculated apart, in the same functional on a k-mesh, and lined up by the potential at its inner atoms. They are the bulk material's, and lack a thin layer's confinement, though a monolayer's are those of the lone sheet. A crystal's have r²SCAN's shift from spin–orbit coupling, which nothing else has, and a glass's lie in the tails of its bands. No energy has vibrations or temperature.", "known_errors": "Against 10 measured activation energies of H₂'s reaction with dangling bonds and of the H's loss, with zero-point terms, HSE06 was 0.35 eV off on average (16% of their size). That missed our marks, but beat predicting no change between like cases. The others' mean misses were: HISS 0.36 eV (17%), r²SCAN 0.39 eV (18%). At the Si and Ge of a channel, its barriers counted from H₂ in the gas were on average 0.33 eV too low (21%), and its energies to free an H atom 0.48 eV too high (18%). Some of the measured barriers count from H₂ dissolved in the oxide, which could move that first error by 0.1 eV (6%) either way. Those are all in Si, SiGe, SiC or SiO₂, and no other material's, passivant's or step's energy was checked. r²SCAN's anharmonic X–H stretches were on average 2.6% from 12 measured ones, some of them on free surfaces. That failed our check, as it did no better between like cases than predicting no change. Against 10 measured levels of dangling bonds at Si and SiC under SiO₂, HSE06 was 0.58 eV off on average (28% of the gap). That failed our check, as it did no better between like cases than predicting no change. On Si its +1/0 levels were on average 0.31 eV too low (28%), and its 0/−1 levels 0.13 eV too high (12%). On SiC those of a C adatom over a second-layer C, which may not be the measured centre, were 2.01 eV too high (62%). Against 46 measured levels of main-group defects in bulk crystals, placed in the middle of such stacks' channels, HSE06 gave a value for 43, and was 0.13 eV off on average (7% of the gap). That missed our marks, but beat predicting no change between like cases. Against 24 measured levels of transition metals placed likewise, HSE06 was 0.18 eV off on average (13% of the gap). That passed our check. Against 9 measured levels in insulators, which are less surely assigned, HSE06 gave a value for 7, and was 0.54 eV off on average (8% of the insulator's calculated gap), mostly too low. That missed our marks, but beat predicting no change between like cases. Against 36 measured valence offsets at insulators, HSE06 was 0.73 eV off on average (36% of their size), mostly too low. That missed our marks, but beat predicting no change between like cases. HSE06's isotropic hyperfine couplings were a median of 22% from 9 measured ones. That missed our marks, but beat predicting no change between like cases. This stack's HSE06 barrier for holes from Ge into amorphous GeO₂, as a mean over its interfaces, is 0.64 eV (16%) under the median of 3 laboratories' measurements, which span 0.9 eV. A 4×4 k-mesh moved r²SCAN's formation energies of seven defects by up to 0.03 eV (about 1%) in a stack on Si that is 12 Å wide, and a Si vacancy's by 0.18 eV (about 5%) in one of 11 Å. The search for forms had one round unless the method says two, and it can miss a lower one, above all in a glass. After one round, a harder search put some charge over 0.1 eV lower in r²SCAN in 18 of 70 random defects, by 0.55 eV on average (19% of those formation energies) and up to 1.3. After two, a third round did so in 8 of 50 others, by 0.47 eV on average (23% of those formation energies) and up to 1.0. A state with fewer than two unpaired electrons had our DFT code's light search for lower electronic states, and its standard one lowered none of 180 such states. In 139 defects, VASP's r²SCAN levels on the same structures differed by 0.02 eV on average (0.8% of the first layer's HSE06 gap). In 73 cases drawn at random, a wider search from another seed found a passivated form over 0.1 eV lower in r²SCAN for 21, by up to 3.44 eV (74% of its binding energy). In 69 cases, VASP's r²SCAN binding energy on the same structures differed by 0.03 eV on average (0.5%).", "notes": ["At a level outside the gap of Ge, one of the two charges would in time give its carrier to those bands. It stays at the defect here, since this thin cell's gap is wider or its own atoms hold it.", "With the passivant: In HSE06's charge −1 the unpaired carrier is diffuse, with 40% of its spin near the defect and at most 11% on any atom, and the level 0/−1 lies near or past a band edge. So that may be a shallow state which this small cell confines, and whose depth it can't give."], "conventions": "Edges, levels and orbitals count from each functional's own valence edge of Ge, where that layer comes nearest to the bare defect. A built-in field makes that edge vary with depth, which moves any energy that changes the charge. A binding energy is what it takes to remove the passivant, and a reaction energy is negative where passivation gives energy off. A solid element has its r²SCAN structure, a dense k-mesh, and no spin unless it's Cr, Mn, Fe, Co or Ni. An energy at an edge or at mid-gap has the Fermi level there in Ge, and each defect in its lowest held charge. Atoms keep their numbers in the clean stack, added ones follow those, and z runs across the layers. Each near atom is at its periodic image nearest the defect, so a bond may cross the cell's edge. An IAO charge is an atom's charge in our DFT code's intrinsic atomic orbitals.", "band_edges_eV": {"HSE06": {"Ge": {"valence": 0.0, "conduction": 0.67}, "amorphous GeO₂": {"valence": -3.17, "conduction": 2.01}}, "HISS": {"Ge": {"valence": 0.0, "conduction": 0.93}, "amorphous GeO₂": {"valence": -3.67, "conduction": 2.62}}, "TASK": {"Ge": {"valence": 0.0, "conduction": 0.73}, "amorphous GeO₂": {"valence": -2.78, "conduction": 2.45}}, "r²SCAN": {"Ge": {"valence": 0.0, "conduction": 0.26}, "amorphous GeO₂": {"valence": -2.48, "conduction": 1.46}}, "G₀W₀ from HSE06, in the bulk crystal, on HSE06's scale, with no like correction to the defect's levels": {"known_error": "G₀W₀'s edges aren't shown to be better than the hybrids'.", "Ge": {"valence": -0.51, "conduction": 0.27}}}, "reaction_energy_at_mid-gap_eV": {"exchanging atoms with N₂ molecules and Ge": {"HSE06": 0.08, "HISS": -0.01, "r²SCAN": 0.06}}, "effect on the gap of Ge": {"bare, it has a deep level in the gap; with the passivant, it is neutral across the gap": ["HSE06", "HISS"], "bare, it has the charge −1 across the gap, as a fixed charge or an ionised acceptor; with the passivant, it has a level in the gap that may be shallow, as in HSE06 its carrier is diffuse": ["TASK"], "bare, it has the charge −1 across the gap, as a fixed charge or an ionised acceptor; with the passivant, it is neutral across the gap": ["r²SCAN"]}, "lowest_held_charges_as_the_Fermi_level_rises_through_that_gap": {"bare": {"HSE06": ["0", "−1"], "HISS": ["0", "−1"], "TASK": ["−1"], "r²SCAN": ["−1"]}, "passivated": {"HSE06": ["0"], "HISS": ["0"], "TASK": ["0", "−1"], "r²SCAN": ["0"]}}, "charge_transition_levels_eV": {"bare": {"+1/0": {"HSE06": -0.5, "HISS": -0.43}, "0/−1": {"HSE06": 0.02, "HISS": 0.27, "TASK": -0.08, "r²SCAN": -0.17}}, "passivated": {"0/−1": {"HSE06": 0.75, "HISS": 1.06, "TASK": 0.72}, "−1/−2": {"HSE06": 0.87, "HISS": 1.21, "TASK": 0.87}}}, "agreement_of_the_functionals": {"all_give_the_reaction_with_the_elements_one_sign": false}, "bare_at_mid-gap_in_HSE06": [{"charge": "−1", "net_spin_moment_mu_B": 0, "atoms": [{"atom": "Ge6", "bonds_angstrom": {"Ge16": 2.471, "Ge100": 2.473, "Ge9": 2.493}, "bond_angles_degrees": [95.8, 98.0, 103.7], "iao_charge": -0.21, "iao_charge_in_the_clean_stack": -0.02}], "largest_move_of_a_host_atom_angstrom": {"within 5 Å": 0.57, "beyond": 0.06}, "localised_orbitals": [{"eV": -0.4, "spin": "both", "filling": 1.0, "share_on_the_near_atoms": 0.59, "largest_shares": {"Ge6": 0.3, "Ge9": 0.07, "Ge16": 0.07, "Ge21": 0.05}}], "included_correction_for_periodic_images_eV": 0.05}], "passivated_in_HSE06": [{"charge": "0", "net_spin_moment_mu_B": 0, "atoms": [{"atom": "N194", "bonds_angstrom": {"Ge100": 1.865, "Ge16": 1.915, "Ge9": 1.932}, "bond_angles_degrees": [116.7, 119.2, 121.4], "iao_charge": -0.9}], "new_bonds_angstrom": {"Ge9–N194": 1.93, "Ge16–N194": 1.92, "Ge100–N194": 1.86}, "largest_move_of_a_host_atom_angstrom": {"within 5 Å": 0.64, "beyond": 0.35}, "included_correction_for_periodic_images_eV": 0.0, "near_atoms_angstrom": {"N194": [0.0, 0.0, 0.0], "Ge100": [-0.79, -0.47, -1.62], "Ge16": [-0.95, 1.27, 1.08], "Ge9": [1.36, -1.1, 0.82], "O160": [-1.52, -2.06, -1.51], "O149": [0.3, -0.64, -2.96], "O176": [-1.98, 0.64, -2.22], "Ge21": [-2.57, 0.05, 2.49], "Ge22": [0.2, -2.8, 2.27], "Ge24": [0.4, 2.84, 2.4], "Ge17": [2.96, 0.13, 2.32], "Ge7": [-2.33, 2.99, -0.05], "Ge5": [-2.63, -2.78, -0.34], "O168": [2.1, 1.4, -3.02], "Ge1": [3.3, -2.31, -0.4], "Ge111": [-3.34, 1.69, -1.79], "Ge116": [0.98, 0.55, -4.06]}}, {"charge": "−1", "net_spin_moment_mu_B": 1, "atoms": [{"atom": "N194", "bonds_angstrom": {"Ge100": 1.856, "Ge16": 1.9, "Ge9": 1.948}, "bond_angles_degrees": [117.6, 119.4, 120.5], "iao_charge": -0.92}], "new_bonds_angstrom": {"Ge9–N194": 1.95, "Ge16–N194": 1.9, "Ge100–N194": 1.86}, "largest_move_of_a_host_atom_angstrom": {"within 5 Å": 0.6, "beyond": 0.37}, "hirshfeld_spins": {"Ge9": 0.11, "Ge1": 0.08, "Ge10": 0.07, "Ge4": 0.05}, "hyperfine_couplings_MHz": [{"atom": "Ge9", "isotope": "Ge-73", "isotropic": -207.0, "principal_values": [-210.7, -206.4, -203.8]}, {"atom": "Ge10", "isotope": "Ge-73", "isotropic": -129.5, "principal_values": [-133.2, -129.1, -126.3]}, {"atom": "Ge1", "isotope": "Ge-73", "isotropic": -124.0, "principal_values": [-130.4, -121.8, -119.8]}, {"atom": "Ge4", "isotope": "Ge-73", "isotropic": -87.1, "principal_values": [-91.2, -85.7, -84.6]}], "localised_orbitals": [{"eV": 0.7, "spin": "up", "filling": 1.0, "share_on_the_near_atoms": 0.37, "largest_shares": {"Ge9": 0.09, "Ge1": 0.07, "Ge10": 0.07, "Ge4": 0.05}}], "included_correction_for_periodic_images_eV": 0.02}, {"charge": "−2", "net_spin_moment_mu_B": 0, "atoms": [{"atom": "N194", "bonds_angstrom": {"Ge100": 1.846, "Ge16": 1.88, "Ge9": 1.97}, "bond_angles_degrees": [117.0, 119.6, 121.3], "iao_charge": -0.93}], "new_bonds_angstrom": {"Ge9–N194": 1.97, "Ge16–N194": 1.88, "Ge100–N194": 1.85}, "largest_move_of_a_host_atom_angstrom": {"within 5 Å": 0.63, "beyond": 0.43}, "localised_orbitals": [{"eV": 0.86, "spin": "both", "filling": 1.0, "share_on_the_near_atoms": 0.35, "largest_shares": {"Ge9": 0.09, "Ge1": 0.08, "Ge10": 0.07, "Ge4": 0.04}}], "included_correction_for_periodic_images_eV": 0.03}], "charges_tried_and_not_held_with_the_passivant": {"HSE06": {"+1": "a hole lay in the stack's own filled states, wholly or in part"}, "r²SCAN": {"+1": "a hole lay in the stack's own filled states, wholly or in part", "−1": "an electron lay in the stack's own empty states, wholly or in part", "−2": "an electron lay in the stack's own empty states, wholly or in part"}}, "run_times": ["r²SCAN relaxation in our DFT code, 8 runs (192 to 193 atoms): 111 to 294 s each on 16 vCPUs (AMD EPYC).", "search of the defect's forms with the learned potential PET-MAD, 2 runs (192 atoms): 122 to 124 s each on 16 vCPUs (AMD EPYC).", "r²SCAN single point with a search for lower states in our DFT code, 3 runs (192 to 193 atoms): 155 to 267 s each on 16 vCPUs (AMD EPYC).", "r²SCAN rough single points on the proposed forms in our DFT code, 3 runs (192 atoms): 46 to 178 s each on 16 vCPUs (AMD EPYC, AMD EPYC 9755, Intel Xeon 6975P-C).", "HSE06 relaxation in our DFT code (193 atoms): 317 s on 32 vCPUs (AMD EPYC).", "HSE06 single point with a search for lower states in our DFT code, 4 runs (192 to 193 atoms): 40 to 51 s each on one H200.", "HSE06 relaxation in our DFT code, 3 runs (192 atoms): 18 to 32 s each on one H200.", "HISS single point with a search for lower states in our DFT code, 4 runs (192 to 193 atoms): 55 to 70 s each on one H200.", "TASK single point with a search for lower states in our DFT code, 4 runs (192 to 193 atoms): 150 to 564 s each on 16 vCPUs (AMD EPYC).", "r²SCAN relaxation in our DFT code, 9 runs (192 to 193 atoms): 13 to 24 s each on one H100.", "r²SCAN single point with a search for lower states in our DFT code (192 atoms): 18 s on one H100.", "HSE06 relaxation in our DFT code, 4 runs (192 atoms): 20 to 40 s each on one H100.", "HSE06 single point with a search for lower states in our DFT code, 3 runs (192 atoms): 44 to 48 s each on one H100.", "HISS single point with a search for lower states in our DFT code, 3 runs (192 atoms): 58 to 61 s each on one H100.", "TASK single point with a search for lower states in our DFT code, 3 runs (192 atoms): 14 to 16 s each on one H100."]}